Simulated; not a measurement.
{"formula": "Y4PtGa12", "space_group": "Im-3m", "property": "electric field gradients and quadrupole couplings", "method": {"name": "r²SCAN", "program": "dft", "known_error": "In our tests on 74 crystals, 83 quadrupole couplings of various elements lay typically 10% from the measured ones, and within 25% four times in five, though small ones can be far off."}, "notes": ["The gradients are for atoms at rest. Vzz is the tensor's principal value of largest size. A coupling is the size of eQVzz/h, for the isotope's tabulated quadrupole moment Q (Stone, IAEA, INDC(NDS)-0833, 2021). A site's number counts its element's sites in the structure's order.", "Spin–orbit coupling is left out, which can move the gradients at and beside Pt. In our tests it moved some heavy elements' by next to nothing, and Bi's in Bi₂Se₃ by over half."], "caution": "Some of these results are doubtful; see the notes after them.", "values": {"sites": {"Y": {"Vzz_1e21_V_per_m2": 4.88, "asymmetry": 0.0}, "Pt": {"Vzz_1e21_V_per_m2": 0.0}, "Ga1": {"Vzz_1e21_V_per_m2": 6.17, "asymmetry": 0.0, "Vzz_axis": "along ⟨100⟩", "isotope": "69Ga", "quadrupole_coupling_size_MHz": 25.5, "highest_NQR_line_MHz": 12.8}, "Ga2": {"Vzz_1e21_V_per_m2": -0.96, "asymmetry": 0.0, "Vzz_axis": "along ⟨100⟩ (towards a neighbouring Pt)", "isotope": "69Ga", "quadrupole_coupling_size_MHz": 3.98, "highest_NQR_line_MHz": 1.99}}}, "structure": {"cell": {"a": 8.573}, "sites": [["Y", "8c", 0.25, 0.25, 0.25], ["Pt", "2a", 0, 0, 0], ["Ga", "12d", 0.25, 0, 0.5], ["Ga", "12e", 0.2982, 0, 0]], "relaxed_in": "r²SCAN", "starting_structure": "a calculated one from the Materials Project"}, "ground_state": {"method": "r²SCAN", "program": "dft", "energy_above_hull_meV_per_atom": 0, "magnetic_order": "none"}, "notes_on_the_results": {"notes": ["At Ga2, a coarser mesh of k-points changes the gradient by 20%.", "By Löwdin's projections, Ga1's p orbital along the axis of Vzz holds 0.59 electrons, and the two across it 0.75 each on average; Ga2's p orbital along the axis of Vzz holds 0.73 electrons, and the two across it 0.72 each on average. These counts move charge from anions to cations, so they compare only between sites with like neighbours, and to about 0.03 electron. In our tests an imbalance of under 0.2 electron followed the gradient poorly.", "At Y, a coarser mesh of k-points may change the gradient by up to a quarter, or by 0.04 × 10²¹ V/m² where it is small."]}, "run_times": {"this_property": ["r²SCAN single point with electric field gradients (17 atoms, 9×9×9 k-mesh): 9 s on 16 vCPUs (AMD EPYC).", "r²SCAN single point with electric field gradients (17 atoms, 7×7×7 k-mesh): 19 s on 4 vCPUs (AMD EPYC).", "r²SCAN single point (17 atoms, 7×7×7 k-mesh): 28 s on 4 vCPUs (AMD EPYC).", "Together these used 5.5 vCPU-minutes."]}}